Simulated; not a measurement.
{"material": "amorphous SiO₂/largely crystalline HfO₂ with an oxide layer of 75% Sc and 25% In", "family": "dipole layers between amorphous silica and largely crystalline hafnia", "design": {"dopant": "Sc", "codopant": "In", "share": 25}, "added_cations_1e14_per_cm2": {"In": 1.81, "Sc": 5.44}, "method": "Learned potentials made this structure. NEP89 quenched the two films, and PET-MAD relaxed them, and then, with every mass set to 25 u, melted the middle of the stack at 5000 K, held it at 3200 K for 4.5 ps, cooled it to 1400 K in 9 ps and then to 100 K, and relaxed it. r²SCAN at 500 eV (PAW, Γ point, dipole correction) then relaxed it for up to 12 steps, towards 0.12 eV/Å. Atoms tagged 0 stayed where the potentials put them, and those tagged 2 moved as one body. The undoped stacks' and crystalline oxides' values were calculated beforehand in the DFT code, with the same PAW files. A threshold shift is the vacuum step of a blank, which is the same stack with a layer of HfO₂, less this stack's.", "check_against_measurements": "This method missed its check: for six elements, differences between mean shifts were 0.32 V off, where 0.25 was allowed and predicting no change gives 0.44. That supports a large change's direction, and not its size. The other quantities are unchecked. No measured shift was compared for In. Measured with Sc alone, in other stacks: −0.05 V for a whole film of its oxide, with fixed charge taken out (Adachi et al., ECS Transactions 11(4), 157, 2007).", "limits": "There is no silicon channel, gate metal or fixed charge, and the layer was put at the interface by hand. The potentials have no explicit long-range electrostatics. PET-MAD's energies favour large dipoles more than r²SCAN's do, so it probably exaggerates differences between layers. The slab's free faces can set its gap. The melt's height is fixed by an assumed volume for each oxide, which the added thickness mostly repeats.", "note": "This is one small glass. Its step scatters from glass to glass by 0.6 to 1.2 V, depending on the layer, so only the mean of many is a prediction. A state's shares are as the DFT code divides it among the atoms, and another division would give other shares.", "zero_of_the_shifts": "The blank only adds HfO₂ to HfO₂, which should shift nothing, yet its vacuum step lies 0.26 ± 0.05 V from that of the stack with no layer, for an unknown cause. So the zero of these shifts is unsure by about that much, and those from the blank were mostly more negative than the measured ones. This layer's mean shift is negative from the blank and positive from the stack with no layer, so the calculation doesn't show which way it moves a threshold.", "threshold_shift_of_all_cells_V": {"mean": -0.006, "standard_error": 0.071, "cells": 124, "mean_from_the_stack_with_no_layer": 0.261}, "r2SCAN": {"vacuum_step_hafnia_less_silica_eV": -1.931, "slab_gap_eV": 4.177, "highest_filled_state_shares": {"O": 0.94, "Si": 0.01, "Hf": 0.02, "Sc": 0.02, "In": 0.01}, "lowest_empty_state_shares": {"O": 0.42, "Si": 0.0, "Hf": 0.54, "Sc": 0.02, "In": 0.02}, "threshold_shift_V": 0.387, "largest_force_left_eV_per_angstrom": 0.584, "dopants": {"In": {"effective_coordination_number": 5.77, "oxygen_bond_angstrom": 2.192, "share_of_its_oxygens_on_Si": 0.6, "share_of_its_oxygens_on_Hf": 0.3}, "Sc": {"effective_coordination_number": 5.01, "oxygen_bond_angstrom": 2.102, "share_of_its_oxygens_on_Si": 0.5, "share_of_its_oxygens_on_Hf": 0.58}}, "Si_O_Si_bridges": 40, "oxygens_on_one_Si": 16, "O_O_bonds": 0}, "structure_from_the_learned_potentials": {"cell_angstrom": [10.5, 10.5, 29.0], "elements": "O Si Si Si O O O Si O O O O O O O Si O O Si Si O O Si O O Si O O Si O Si O Si O Si O O O Si O O O O O Si Si O O O Si O O O O Si O O Si O O O O O Si O Si O Si Si Si O O O O O Hf O Hf O O Hf Hf Hf Hf Hf O O O Hf O O O O Hf O Hf O O O O O O O O O O O O O Hf O Hf Hf O Hf Hf O O O O Hf Hf O O O Hf O O Hf O Hf Hf Hf O O O Hf O O O O Hf O O Sc O O Sc Sc O O O In In O Sc O O O O O Sc Sc O", "tags": "11101010011010101100010010001110100001111110111101101010100001010011101011112111111121212122222122121222122212212221111121112221112222112212212111111111111111111111", "positions_angstrom": [[0.821, 8.683, 15.861], [7.242, 8.601, 10.512], [10.437, 7.858, 12.741], [6.634, 8.382, 7.584], [7.172, 9.76, 14.007], [3.826, 2.789, 8.899], [8.182, 7.292, 10.245], [9.465, 2.589, 8.352], [0.504, 2.255, 7.888], [6.132, 8.145, 11.596], [0.074, 7.594, 11.137], [0.215, 10.23, 7.846], [3.842, 7.582, 12.521], [9.564, 5.928, 6.165], [2.409, 9.696, 11.645], [0.152, 10.073, 6.21], [10.208, 3.47, 12.251], [7.752, 4.304, 11.27], [8.408, 1.641, 5.915], [4.251, 2.934, 7.359], [5.741, 6.997, 7.586], [8.423, 1.228, 13.118], [5.97, 5.375, 7.507], [7.142, 5.053, 6.443], [5.472, 5.714, 11.314], [5.689, 0.572, 6.177], [8.088, 7.968, 7.041], [10.138, 7.206, 8.475], [9.299, 3.886, 10.979], [9.766, 6.736, 13.662], [6.316, 4.542, 10.567], [8.391, 1.663, 7.55], [3.921, 2.882, 10.502], [6.766, 9.087, 9.026], [2.854, 0.858, 6.223], [1.548, 0.157, 5.551], [4.211, 0.313, 5.507], [1.242, 0.917, 10.089], [9.724, 6.807, 10.004], [8.491, 2.783, 15.335], [5.464, 3.206, 10.843], [10.204, 7.252, 18.105], [2.837, 3.884, 11.138], [4.683, 4.481, 7.06], [8.304, 10.129, 12.837], [2.789, 8.75, 12.889], [3.219, 9.705, 14.153], [9.303, 2.602, 9.954], [3.076, 2.492, 6.298], [5.741, 5.793, 15.3], [9.944, 5.232, 10.306], [6.43, 4.784, 8.943], [7.892, 9.867, 11.276], [9.149, 4.119, 7.956], [5.321, 6.96, 12.325], [2.651, 0.53, 7.833], [1.469, 7.927, 13.299], [9.586, 7.378, 6.942], [9.504, 0.503, 5.517], [8.792, 3.213, 5.516], [6.974, 1.133, 5.326], [3.644, 1.396, 11.122], [6.045, 9.573, 6.671], [2.182, 0.77, 11.41], [5.433, 1.809, 7.214], [8.686, 4.574, 6.462], [9.689, 9.286, 12.981], [9.976, 9.557, 16.08], [7.877, 3.996, 16.203], [1.196, 0.878, 8.467], [1.646, 1.544, 12.796], [10.424, 8.464, 6.044], [6.615, 6.744, 16.333], [8.497, 10.268, 19.69], [1.573, 2.116, 15.91], [8.171, 6.635, 18.237], [10.21, 1.227, 21.858], [3.11, 3.844, 19.53], [4.91, 7.934, 19.927], [6.37, 5.653, 18.723], [2.133, 4.196, 15.848], [10.337, 3.739, 19.524], [10.144, 8.958, 19.453], [6.469, 9.61, 19.655], [6.71, 5.006, 23.247], [1.3, 5.122, 20.009], [4.962, 8.958, 23.611], [5.009, 3.17, 19.993], [4.962, 7.59, 22.141], [8.756, 5.014, 19.326], [3.206, 3.756, 21.661], [6.71, 6.474, 21.852], [10.214, 3.756, 21.664], [10.21, 5.005, 23.25], [3.208, 1.227, 21.856], [8.426, 1.141, 18.187], [4.957, 3.709, 23.612], [1.463, 8.955, 23.613], [8.486, 2.568, 20.011], [10.209, 6.475, 21.857], [4.553, 10.332, 19.148], [1.462, 3.708, 23.624], [1.459, 0.898, 23.673], [8.46, 0.901, 23.672], [5.145, 1.372, 15.433], [8.457, 6.153, 23.67], [6.717, 3.754, 21.664], [4.961, 0.899, 23.665], [3.584, 5.608, 18.705], [4.961, 2.34, 22.14], [6.718, 9.003, 21.658], [1.618, 1.507, 17.915], [1.46, 7.59, 22.138], [1.459, 6.151, 23.671], [8.461, 7.592, 22.139], [1.597, 6.318, 18.401], [9.818, 0.388, 15.223], [9.87, 10.066, 17.652], [7.38, 3.192, 17.57], [1.4, 7.814, 20.019], [10.21, 10.252, 23.244], [3.044, 9.151, 19.587], [3.458, 2.451, 18.012], [4.853, 8.576, 16.398], [3.212, 6.476, 21.856], [6.713, 10.255, 23.243], [10.212, 9.004, 21.657], [1.428, 10.316, 19.215], [6.874, 3.825, 19.504], [8.534, 7.711, 20.0], [1.46, 2.342, 22.147], [8.462, 2.344, 22.145], [3.209, 10.251, 23.243], [8.465, 3.71, 23.622], [6.511, 1.078, 18.878], [1.541, 2.462, 19.978], [3.209, 5.004, 23.248], [6.714, 1.226, 21.853], [6.818, 8.35, 18.135], [4.962, 6.152, 23.674], [8.464, 8.958, 23.614], [4.958, 6.994, 17.86], [3.21, 9.003, 21.656], [2.943, 7.918, 17.956], [6.815, 8.83, 15.907], [6.562, 4.392, 15.308], [8.844, 8.34, 15.961], [2.878, 8.903, 16.078], [1.751, 3.73, 12.741], [1.52, 6.111, 16.307], [0.657, 4.189, 14.555], [2.952, 0.169, 16.907], [10.118, 2.182, 14.137], [3.182, 1.348, 14.673], [5.783, 6.502, 13.829], [10.203, 6.688, 15.568], [3.167, 3.47, 14.223], [7.304, 0.254, 16.606], [10.168, 2.215, 18.1], [1.44, 4.078, 17.856], [8.831, 5.287, 16.557], [4.897, 1.07, 17.512], [7.117, 1.208, 14.86], [4.326, 5.699, 16.091]]}, "structure_after_r2SCAN": {"cell_angstrom": [10.5, 10.5, 29.0], "elements": "O Si Si Si O O O Si O O O O O O O Si O O Si Si O O Si O O Si O O Si O Si O Si O Si O O O Si O O O O O Si Si O O O Si O O O O Si O O Si O O O O O Si O Si O Si Si Si O O O O O Hf O Hf O O Hf Hf Hf Hf Hf O O O Hf O O O O Hf O Hf O O O O O O O O O O O O O Hf O Hf Hf O Hf Hf O O O O Hf Hf O O O Hf O O Hf O Hf Hf Hf O O O Hf O O O O Hf O O Sc O O Sc Sc O O O In In O Sc O O O O O Sc Sc O", "tags": "11101010011010101100010010001110100001111110111101101010100001010011101011112111111121212122222122121222122212212221111121112221112222112212212111111111111111111111", "positions_angstrom": [[0.843, 8.778, 15.546], [7.308, 8.588, 10.456], [10.517, 7.967, 12.544], [6.634, 8.382, 7.584], [7.31, 9.816, 13.761], [3.826, 2.789, 8.899], [8.213, 7.246, 10.252], [9.465, 2.589, 8.352], [0.504, 2.255, 7.888], [6.162, 8.231, 11.526], [0.185, 7.66, 10.968], [0.215, 10.23, 7.846], [3.865, 7.499, 12.345], [9.564, 5.928, 6.165], [2.496, 9.647, 11.442], [0.152, 10.073, 6.21], [10.282, 3.468, 12.309], [7.813, 4.281, 11.272], [8.408, 1.641, 5.915], [4.251, 2.934, 7.359], [5.741, 6.997, 7.586], [8.54, 1.294, 12.82], [5.97, 5.375, 7.507], [7.142, 5.053, 6.443], [5.561, 5.734, 11.24], [5.689, 0.572, 6.177], [8.088, 7.968, 7.041], [10.138, 7.206, 8.475], [9.369, 3.876, 11.013], [9.714, 6.928, 13.444], [6.386, 4.523, 10.553], [8.391, 1.663, 7.55], [3.964, 2.905, 10.489], [6.766, 9.087, 9.026], [2.854, 0.858, 6.223], [1.548, 0.157, 5.551], [4.211, 0.313, 5.507], [1.252, 0.942, 10.074], [9.759, 6.78, 9.982], [8.751, 2.8, 15.076], [5.507, 3.208, 10.852], [10.417, 7.402, 17.832], [2.893, 3.948, 11.07], [4.683, 4.481, 7.06], [8.452, 10.188, 12.613], [2.869, 8.713, 12.695], [3.335, 9.682, 13.919], [9.361, 2.612, 9.966], [3.076, 2.492, 6.298], [5.944, 5.788, 15.056], [10.023, 5.225, 10.353], [6.43, 4.784, 8.943], [8.04, 9.869, 11.086], [9.149, 4.119, 7.956], [5.392, 7.0, 12.196], [2.651, 0.53, 7.833], [1.536, 7.916, 13.149], [9.586, 7.378, 6.942], [9.504, 0.503, 5.517], [8.792, 3.213, 5.516], [6.974, 1.133, 5.326], [3.691, 1.417, 11.106], [6.045, 9.573, 6.671], [2.246, 0.735, 11.328], [5.433, 1.809, 7.214], [8.686, 4.574, 6.462], [9.909, 9.463, 12.729], [9.955, 9.508, 15.878], [8.152, 4.093, 15.824], [1.196, 0.878, 8.467], [1.69, 1.464, 12.712], [10.424, 8.464, 6.044], [6.736, 6.732, 16.146], [8.618, 10.474, 19.342], [1.418, 2.238, 15.455], [8.363, 6.84, 17.731], [10.36, 1.417, 21.483], [3.25, 4.009, 19.15], [5.076, 8.155, 19.614], [6.562, 5.859, 18.493], [2.595, 4.543, 15.661], [10.487, 3.954, 19.125], [10.268, 9.118, 19.132], [6.636, 9.819, 19.29], [6.86, 5.196, 22.872], [1.51, 5.277, 19.699], [5.111, 9.148, 23.236], [5.136, 3.315, 19.562], [5.112, 7.78, 21.766], [8.939, 5.202, 18.855], [3.356, 3.946, 21.286], [6.86, 6.664, 21.477], [10.363, 3.945, 21.289], [10.36, 5.194, 22.875], [3.358, 1.416, 21.481], [8.552, 1.328, 17.815], [5.107, 3.899, 23.237], [1.613, 9.145, 23.238], [8.663, 2.777, 19.647], [10.359, 6.664, 21.482], [4.715, 10.541, 18.708], [1.612, 3.898, 23.249], [1.609, 1.087, 23.298], [8.61, 1.091, 23.297], [5.28, 1.477, 15.099], [8.606, 6.343, 23.296], [6.867, 3.943, 21.289], [5.111, 1.089, 23.29], [3.772, 5.766, 18.374], [5.11, 2.53, 21.765], [6.867, 9.193, 21.283], [1.695, 1.657, 17.476], [1.609, 7.779, 21.763], [1.609, 6.341, 23.296], [8.611, 7.782, 21.764], [1.786, 6.566, 18.144], [9.566, 0.283, 14.98], [10.012, 10.215, 17.37], [7.542, 3.376, 17.197], [1.563, 8.054, 19.704], [10.36, 10.442, 22.869], [3.176, 9.457, 19.27], [3.491, 2.754, 17.423], [4.915, 8.472, 16.021], [3.362, 6.665, 21.481], [6.862, 10.445, 22.868], [10.362, 9.194, 21.282], [1.565, 10.541, 18.84], [7.038, 4.011, 19.125], [8.651, 7.913, 19.599], [1.609, 2.532, 21.772], [8.612, 2.534, 21.77], [3.359, 10.441, 22.868], [8.615, 3.899, 23.247], [6.663, 1.348, 18.579], [1.712, 2.639, 19.543], [3.359, 5.194, 22.873], [6.864, 1.416, 21.478], [6.884, 8.525, 17.794], [5.112, 6.341, 23.299], [8.613, 9.148, 23.239], [5.136, 7.179, 17.688], [3.359, 9.193, 21.281], [3.15, 8.166, 17.761], [6.855, 8.891, 15.603], [6.865, 4.471, 14.89], [8.823, 8.3, 15.964], [2.912, 8.83, 15.799], [1.842, 3.859, 12.679], [2.093, 6.556, 16.088], [1.199, 5.034, 14.303], [3.046, 0.326, 16.451], [10.305, 1.904, 13.916], [3.239, 1.351, 14.503], [5.917, 6.646, 13.686], [10.661, 6.571, 15.133], [3.28, 3.444, 14.037], [7.276, 0.359, 16.362], [10.298, 2.401, 17.728], [1.492, 4.439, 17.449], [9.114, 5.374, 16.142], [5.084, 1.329, 17.147], [7.262, 1.287, 14.57], [4.518, 5.488, 15.738]]}, "run_times": ["melt and quench of 2 cells with the learned potential PET-MAD, 64 runs (164 atoms): 2,433 to 5,319 s each on 4 vCPUs (AMD EPYC, Intel Xeon).", "r²SCAN relaxation, 126 runs (164 atoms): 102 to 1,076 s each on 16 vCPUs (AMD EPYC, Intel Xeon).", "HSE06 single point, 4 runs (164 atoms): 652 to 1,494 s each on 16 vCPUs (AMD EPYC, Intel Xeon)."]}